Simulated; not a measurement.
{"formula": "Li4RhIn", "space_group": "P2_1/m", "property": "optical response and colour of a metal", "method": {"name": "r²SCAN", "program": "dft", "known_error": "In our tests on 21 metals, its reflectance near 633 nm missed the measured one by 4 percentage points in the median, but by 19 to 28 in copper, TiN and AuAl₂, and in an earlier test by 38 in VN."}, "notes": ["The spectrum is that of independent particles, without local fields or spin–orbit coupling. The free electrons' damping isn't calculated, but taken as 0.1 eV. The transitions between bands are smeared by 0.1 eV, and their lifetimes, which would smooth peaks and dips, are left out.", "A reflectance is a flat surface's at normal incidence, and the colour is that of its mirror reflection in daylight. They and ε are means over polarisations. The film is free-standing and has that mean ε, and the sunlight is AM1.5G. The sphere is far smaller than the wavelength, and a value for a range is a mean over photon energy.", "The lowest plasmon is taken as the first energy at which ε₁ rises through zero with an ε₂ under 2, or under 5 if that zero is sharp. The strongest peak of energy loss can lie far higher. Over 8 eV ε₁ often grazes zero, so the plasmon can be many eV wide, and another zero could have counted. Its energy hasn't been tested against measurement."], "caution": "The crystal's structure or ground state is in some doubt; see the notes after the results.", "structure": {"cell": {"a": 5.379, "b": 4.439, "c": 8.199, "beta": 108.88}, "sites": [["Li", "2e", 0.0989, 0.25, 0.0674], ["Li", "2e", 0.1674, 0.25, 0.4025], ["Li", "2e", 0.6263, 0.25, 0.0956], ["Li", "2e", 0.7313, 0.25, 0.4242], ["Rh", "2e", 0.1062, 0.25, 0.7445], ["In", "2e", 0.6027, 0.25, 0.7411]], "relaxed_in": "r²SCAN", "starting_structure": "a calculated one from the Alexandria database"}, "values": {"unscreened_plasma_energy_of_free_electrons_eV": 4.22, "least_unscreened_plasma_energy_over_polarisations_eV": 2.89, "polarisation_of_plasmon_and_onset": "in the direction in which the crystal conducts best", "lowest_plasmon_eV": 10.91, "interband_onset_eV": null, "reflectance_percent": {"450 nm": 57, "550 nm": 59, "633 nm": 64, "650 nm": 64}, "permittivity_at_633_nm": {"ε1": -9.4, "ε2": 14}, "interband_ε2": {"0.5 eV": 46, "0.75 eV": 31, "1 eV": 35, "1.25 eV": 26, "1.5 eV": 21, "2 eV": 13, "3 eV": 7.6, "5 eV": 2.4}, "plasmonic_quality_−ε1/ε2_at_633_nm": 0.66, "colour_CIELAB": {"L*": 82, "a*": 3, "b*": 3, "C*": 4}, "sunlight_absorbed_by_an_opaque_piece_percent": 36, "daylight_through_a_10_nm_film_percent": 34, "width_of_hyperbolic_range_eV": 0.0, "absorption_of_a_small_sphere_in_water_um2_per_um3": {"400 to 700 nm": 24, "700 to 1350 nm": 5.7}, "mean_interband_ε2_from_800_to_2500_nm": 31}, "ground_state": {"method": "r²SCAN", "program": "dft", "energy_above_hull_meV_per_atom": 29, "magnetic_order": "none"}, "notes_on_the_results": {"notes": ["The free electrons' plasma energy is 4.22 eV (5.2 at 3° from a, 4.2 along b and 2.9 nearly perpendicular to the ab plane). The plasmon is given for light polarised in the direction in which the crystal conducts best. With the transitions between bands, the lowest plasmon lies at 10.91 eV, where that polarisation's ε₁ rises through zero and ε₂, with the free electrons' part, is 0.91.", "Up to 8 eV, the mean ε₂ of the transitions between bands has a local peak of 3.2 at 6.2 eV. For light polarised in the direction in which the crystal conducts best, the ε₂ of the transitions between bands is already over 1 at 0.3 eV, the lowest energy that is looked at, so no onset is given. A clear window, in which it stays under 1 just above the plasmon, is looked for only where the plasmon lies under 5 eV.", "At 633 nm, by axis, ε is −14 + 15i along a, −8.9 + 15i along b and −5.2 + 12i perpendicular to the ab plane. Depending on the polarisation, the reflectance runs from 56 to 71%, a contrast of 15 points.", "Between 0.5 and 5 eV, a small sphere of it in water absorbs with its most prominent peak at 4.09 eV, where its cross-section for each volume is 114 μm² per μm³ and ε is −2.3 + 3.0i for the polarisation that absorbs most. The sphere's plasmon needs ε₁ near −3.5 and a small ε₂.", "From 4.84 eV to 7.04 eV, ε₁ is negative for one polarisation and positive for another. But to count as hyperbolic it has to be larger in size than ε₂ in both, and no such range is 0.05 eV wide. Within that stretch it comes nearest at 5.92 eV, where ε is −1.2 + 1.9i at 7° from a and 1.4 + 3.2i along b.", "The remaining notes are on the crystal's structure and ground state.", "The crystal's relaxation moved far from the starting structure."]}, "run_times": {"this_property": ["r²SCAN single point with independent-particle optics (12 atoms, 324 k-points, 111 bands, k·p interpolation between the k-points): 20 s on 16 vCPUs (AMD EPYC)."]}}